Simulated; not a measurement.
{"formula": "RbAuS3", "space_group": "C2/c", "property": "refractive index and optical absorption", "method": {"name": "r²SCAN+rVV10 by independent particles, moved to HSE06's gap, without excitons, local fields, phonons or spin–orbit coupling", "program": "dft", "known_error": "In our tests on 54 crystals with direct gaps over 1.2 eV, it missed the refractive index measured below the gap by 3% on average, while Abbe numbers were about a quarter too high, and absorption near the edge was often only half the measured."}, "notes": ["Local fields, which are strong in a molecule or a molecular ion, would lower the index most along its bonds, and can halve the birefringence. If p, d or f levels of Au form a band edge, spin–orbit coupling mixes them, which can brighten a weak or forbidden transition, though not one that parity forbids.", "The onsets share the error of HSE06's gap. In our tests on 150 semiconductors to which it gave 1 to 4 eV, HSE06 missed the measured gap by 0.3 eV on average, and was up to about 1 eV too narrow in ionic ones.", "Coordinates of k are in the reciprocal axes of the conventional cell.", "The remaining notes are on the crystal's structure and ground state.", "The gap in r²SCAN+rVV10 is typically 20 to 30% too narrow, by our tests."], "structure": {"cell": {"a": 6.262, "b": 12.578, "c": 7.169, "beta": 108.4}, "sites": [["Rb", "4e", 0, 0.1473, 0.25], ["Au", "4e", 0, 0.4217, 0.25], ["S", "4e", 0, 0.8104, 0.25], ["S", "8f", 0.2474, 0.4101, 0.0734]], "relaxed_in": "r²SCAN+rVV10", "starting_structure": "a calculated one, made by putting other elements into a structure from the Materials Project or the Crystallography Open Database and relaxing it with the learned potential PET-OMat"}, "values": {"refractive_index_at_long_wavelengths": 2.29, "electronic_permittivity": 5.24, "refractive_index_at_589_nm": 2.44, "refractive_index_at_589_nm_by_polarisation": {"along b": 2.26, "at 6° from c": 2.32, "nearly perpendicular to the bc plane": 2.72}, "birefringence_at_long_wavelengths": 0.368, "birefringence_at_589_nm": 0.459, "abbe_number": 9.7, "onset_of_direct_absorption_at_1_per_μm_eV": 2.98, "onset_above_band_gap_eV": 0.21, "onset_of_direct_absorption_at_10_per_μm_eV": 3.14, "direct_absorption_at_589_nm_per_μm": 0, "efficiency_of_an_ideal_solar_cell_0.5_μm_thick_by_direct_absorption_percent": 4.5}, "ground_state": {"method": "r²SCAN+rVV10", "program": "dft", "energy_above_hull_meV_per_atom": 34, "magnetic_order": "none"}, "notes_on_the_results": {"notes": ["Every transition is moved up by 0.70 eV, which makes the least direct gap 2.95 eV, as in HSE06. The band gap in HSE06 is 2.77 eV, and without phonons nothing is absorbed between the two.", "The transition across r²SCAN+rVV10's least direct gap, at a point near k = (0.4, 1, −0.41), is weak: its Kane energy 2|p|²/m is 0.30 eV, as a mean over polarisations. The first transition at that point whose mean Kane energy is 1 eV or more lies 0.98 eV higher.", "The polarisations' onsets lie close together: their spread, from where one reaches 1 per μm to where all do, is 0.05 eV.", "Up to 10 eV, the mean ε₂, smoothed by 0.1 eV, has peaks of 6.8 at 4.6 eV, 5.9 at 7.0 eV and 5.0 at 9.2 eV.", "Sunlight (AM1.5G) offers 3.3 mA/cm² above the band gap of 2.77 eV, of which a film 500 nm thick on a mirror, with no reflection at its front, absorbs 2.0 by direct transitions. With only the radiative loss of a perfect absorber with that gap, a film's efficiency would be 4.5%."]}, "run_times": {"this_property": ["HSE06 single point with band energies (10 atoms, 36 k-points, bands at 8 k-points): 12 s on 16 vCPUs (AMD EPYC).", "r²SCAN+rVV10 single point with independent-particle optics (10 atoms, 80 k-points, 95 bands, k·p interpolation between the k-points): 2.5 min on 4 vCPUs (Intel Xeon).", "r²SCAN+rVV10 single point with independent-particle optics (10 atoms, 80 k-points, 1 k-point for the optics, 19 empty bands): 72 s on 4 vCPUs (Intel Xeon).", "Together these used 18 vCPU-minutes."]}}